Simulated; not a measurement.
{"formula": "CoFe2(PO4)3", "space_group": "R-3c", "property": "band gap", "method": {"name": "HSE06, without phonons or spin–orbit coupling", "program": "dft", "known_error": "In our tests on 44 magnetic insulators of 3d metals, HSE06 missed the measured gap, mostly an edge of absorption, by 0.7 eV on average, and was usually too wide."}, "notes": ["Coordinates of k are in the reciprocal axes of the conventional cell.", "The remaining notes are on the crystal's structure and ground state.", "r²SCAN+U can choose the wrong magnetic order, or give one to a crystal that really has none."], "caution": "The crystal's structure or ground state is in some doubt; see the notes after the results.", "values": {"band_gap_eV": 1.79, "gap_type": "indirect, but nearly direct", "valence_top_at": "zone-boundary point k = (0.5, 0, 0.5)", "conduction_bottom_at": "Γ", "least_direct_gap_eV": 1.8, "least_direct_gap_at": "zone-boundary point k = (0.5, 0, 0.5)", "sizes_of_the_largest_moments_within_atomic_spheres_μB": {"Fe": 4.01, "Co": 3.17}}, "structure": {"cell": {"a": 8.566, "c": 20.042}, "sites": [["Co", "6b", 0, 0, 0], ["Fe", "12c", 0, 0, 0.1457], ["P", "18e", 0.2983, 0, 0.25], ["O", "36f", 0.0099, 0.177, 0.9285], ["O", "36f", 0.0128, 0.2053, 0.3121]], "relaxed_in": "r²SCAN+U (U = 2.3 eV on Co and 2.5 eV on Fe)", "starting_structure": "a calculated one from the Alexandria database"}, "ground_state": {"method": "r²SCAN+U", "program": "dft", "energy_above_hull_meV_per_atom": 60, "band_gap_eV": 0.66, "magnetic_order": "antiferromagnetic", "kind_of_order_is_decided_in_this_method": false}, "notes_on_the_results": {"notes": ["The remaining notes are on the crystal's structure and ground state.", "The magnetic order is undecided, since the runs disagree on how the lowest states rank.", "Against the structure on which the magnetic orders were first compared, the lowest one's relaxation strains the crystal by up to 2.2% and shifts atoms by up to 0.09 Å."]}, "run_times": {"this_property": ["HSE06 single point with band energies (36 atoms, 16 k-points, bands at 5 k-points, spin-polarised): 2.3 min on 16 vCPUs (AMD EPYC)."]}}